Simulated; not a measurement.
{"formula": "ZnMoO4", "space_group": "P-1", "property": "Seebeck coefficient against doping and temperature", "of": {"carriers": "holes"}, "method": {"name": "Boltzmann equation at a constant relaxation time, on r²SCAN's bands with spin–orbit coupling", "program": "The DFT code and BoltzTraP2 26.3.1", "known_error": "In our only tests with gaps over 1 eV in r²SCAN, on three oxides and TiCoSb, whose gaps reach 2.2 eV, it fell short of all 14 measured coefficients, typically by a third. Our checks add no k-points between the lines that a note describes, so a value can occasionally be off by several times what they show, above all where many bands cross near an edge, as in a supercell."}, "notes": ["Each mass is that of one parabolic band with as many holes and the same conductivity or Seebeck coefficient.", "The values without an axis are for grains of all orientations side by side. In so low a symmetry the axes are the conductivity's principal ones, which are found anew at each doping and temperature.", "While one sign of carrier conducts, the coefficient depends on how the relaxation time changes with energy, and not on its length. The second set of values has scattering in proportion to the density of states, which in doped crystals missed measurements by more, nearly always falling short, and sometimes had the wrong sign.", "Doping only moves the Fermi level in the static crystal's bands, which is crude at 10²¹ per cm³. Phonon drag and polarons are left out, and whether the crystal can be so doped or so heated isn't calculated.", "The remaining notes are on the crystal's structure and ground state.", "In a wide-gap oxide of Ti, V, Nb, Ta, Mo or W, the gap in r²SCAN is typically 0 to 15% below the measured edge of absorption, by our tests."], "caution": "Some of these results are doubtful; see the notes after them.", "values": {"net_doping_per_cm3": [1e+18, 1e+19, 1e+20, 1e+21], "seebeck_coefficient_microvolt_per_K": {"300 K": [734, 536, 337, 137], "600 K": [786, 587, 389, 190], "900 K": [823, 624, 426, 229]}, "seebeck_coefficient_with_scattering_by_density_of_states_microvolt_per_K": {"300 K": [724, 525, 328, 139], "600 K": [787, 588, 390, 193], "900 K": [818, 620, 421, 222]}, "seebeck_coefficient_by_axis_microvolt_per_K": {"best conducting": {"300 K": [739, 541, 343, 144], "600 K": [789, 591, 392, 193], "900 K": [818, 620, 421, 222]}, "second": {"300 K": [742, 543, 344, 137], "600 K": [781, 582, 384, 183], "900 K": [821, 622, 424, 228]}, "third": {"300 K": [713, 514, 316, 117], "600 K": [783, 584, 386, 193], "900 K": [838, 640, 442, 249]}}, "conductivity_over_relaxation_time_1e18_per_ohm_m_s": {"300 K": [0.002, 0.02, 0.2, 1.7], "600 K": [0.0013, 0.013, 0.13, 1.1], "900 K": [0.00095, 0.0095, 0.094, 0.88]}, "conductivity_over_relaxation_time_by_axis_1e18_per_ohm_m_s": {"best conducting": {"300 K": [0.003, 0.03, 0.3, 2.6], "600 K": [0.002, 0.02, 0.2, 1.8], "900 K": [0.0015, 0.015, 0.15, 1.4]}, "second": {"300 K": [0.0016, 0.016, 0.16, 1.4], "600 K": [0.001, 0.01, 0.1, 0.91], "900 K": [0.00076, 0.0076, 0.076, 0.7]}, "third": {"300 K": [0.0013, 0.013, 0.13, 0.99], "600 K": [0.00076, 0.0076, 0.075, 0.65], "900 K": [0.00059, 0.0059, 0.058, 0.54]}}, "fermi_level_below_the_valence_band_top_eV": {"300 K": [-0.18, -0.12, -0.06, 0.01], "600 K": [-0.4, -0.28, -0.16, -0.03], "900 K": [-0.63, -0.45, -0.27, -0.08]}, "conductivity_mass_in_electron_masses": {"300 K": [14, 14, 14, 17], "600 K": [22, 22, 23, 25], "900 K": [30, 30, 30, 32]}, "seebeck_mass_in_electron_masses": {"300 K": [6.4, 6.4, 6.3, 5.4], "600 K": [4.8, 4.8, 4.8, 4.4], "900 K": [4.3, 4.3, 4.3, 4.1]}, "highest_power_factor_over_relaxation_time_1e10_W_per_m_K2_s": {"300 K": 3.6, "600 K": 4.1, "900 K": 4.6}, "doping_at_that_power_factor_per_cm3": {"300 K": 5e+20, "600 K": 1e+21, "900 K": 1e+21}, "seebeck_coefficient_at_that_power_factor_microvolt_per_K": {"300 K": 194, "600 K": 193, "900 K": 229}, "gap_of_these_bands_eV": 3.9}, "structure": {"cell": {"a": 6.955, "b": 8.341, "c": 9.695, "alpha": 96.59, "beta": 107.03, "gamma": 101.72}, "sites": [["Zn", "2i", 0.0321, 0.1144, 0.2875], ["Zn", "2i", 0.2537, 0.6951, 0.91], ["Zn", "2i", 0.4661, 0.3054, 0.512], ["Mo", "2i", 0.0224, 0.2962, 0.625], ["Mo", "2i", 0.3003, 0.3969, 0.1602], ["Mo", "2i", 0.4944, 0.0111, 0.2434], ["O", "2i", 0.0221, 0.123, 0.7143], ["O", "2i", 0.0486, 0.268, 0.143], ["O", "2i", 0.1424, 0.272, 0.4837], ["O", "2i", 0.1519, 0.4805, 0.753], ["O", "2i", 0.235, 0.7011, 0.4613], ["O", "2i", 0.2545, 0.5618, 0.0725], ["O", "2i", 0.2642, 0.8668, 0.7625], ["O", "2i", 0.3398, 0.9048, 0.07], ["O", "2i", 0.3506, 0.1374, 0.3179], ["O", "2i", 0.441, 0.2892, 0.0768], ["O", "2i", 0.4466, 0.4776, 0.3501], ["O", "2i", 0.4498, 0.1345, 0.6462]], "relaxed_in": "r²SCAN", "starting_structure": "a measured one from the Crystallography Open Database"}, "ground_state": {"method": "r²SCAN", "program": "dft", "energy_above_hull_meV_per_atom": 0, "magnetic_order": "none"}, "notes_on_the_results": {"notes": ["The holes are so heavy that they may hop rather than move in bands, which the calculation assumes.", "The bands have a gap of 3.90 eV, against a gap of 3.90 eV without spin–orbit coupling.", "Within 0.3 eV of their top, the valence bands have maxima at the zone-boundary point k = (−0.5, 0.5, 0.5) (one valley), at the zone-boundary point k = (0.5, 0, 0) (one valley, 0.08 eV lower), at the zone-boundary point k = (0, 0.5, 0) (one valley, 0.11 eV lower), at the zone-boundary point k = (0, 0, 0.5) (one valley, 0.25 eV lower) and further off at other points. Here k is in the reciprocal axes of the conventional cell. Valleys with a barrier of under 15 meV between them count as one. Where two bands cross, the interpolation can make the crossing look like a valley.", "The sums count the calculated bands' states within 1.2 eV of the band edges, with BoltzTraP2's limit on the Fermi function's argument (fd._FD_XMAX) set to 60. For the second set, our script finds the mean squared velocity at each energy in bins of 0.005 meV, on up to eight randomly shifted k-meshes.", "BoltzTraP2 interpolated the bands from 249 k-points that symmetry leaves distinct, and misses further points near the edges by about 2 meV. The crystal's lattice planes lie up to 9.1 Å apart, so each k-point near a band edge was put on a line of 12 across the zone, at right angles to those planes. As a check, the sums were repeated with lines of half as many, and with a Fourier series that is smoother from one line to the next, each time with other random shifts. That changes the given tables of Seebeck coefficients and conductivities by 4% or less, with a coefficient's size taken as at least 86 μV/K and at most 500.", "The highest power factor is sought among the dopings of 10¹⁷ to 10²¹ per cm³ that give the coefficient the carriers' own sign, and leave the Fermi level within 0.5 eV of the gap. At 900 K it is still rising at one of those limits."]}, "run_times": {"this_property": ["r²SCAN+SOC single point with band energies, 4 runs (36 atoms, 24 k-points): from 79 s (bands at 46 k-points) to 6.1 min (bands at 97 k-points) on 16 vCPUs, summing to 15 min.", "BoltzTraP2, band interpolation and Boltzmann transport, 3 runs (36 atoms, 37 bands): from 27 s (126 irreducible k-points) to 32 s (249 irreducible k-points) on 4 vCPUs (AMD EPYC), summing to 88 s.", "BoltzTraP2, band interpolation and search for valleys (36 atoms, 37 bands, 60 irreducible k-points): 2 s on 4 vCPUs (Intel Xeon).", "Together these used 4.0 vCPU-hours."]}}